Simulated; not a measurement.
{"formula": "Cr3PtN", "space_group": "P-4m2", "property": "relaxed structure and formation energy", "method": {"name": "r²SCAN", "program": "dft", "known_error": "On magnetic metals in our tests, it missed measured formation enthalpies by 0.08 eV per atom and volumes by 2% on average. Its competing phases and elements may have used one too. Put on one zero, their energies agreed within 0.13 meV per atom in nine of ten, but about one magnetic run in fifty ended in another state."}, "notes": ["A learned potential took the relaxation's first steps, and DFT finished it. No distortion of lower symmetry was looked for, except any that an order of spins or orbitals brings, so the crystal may be unstable against one.", "The values with spin–orbit coupling rest on a further run, with no atom moved and the spins started along c. All the others leave it out.", "The hull is built from a list of measured and predicted phases of these elements, in the same method. Most of those were relaxed by a learned potential and then loosely by DFT, which in a few left the potential's cell as it was.", "In our tests the cohesive energies of 22 transition metals missed by 0.4 eV per atom on average, and a compound carries its elements' errors in proportion.", "The states at the Fermi level are averaged over about 0.1 eV.", "A label such as Cr1 counts that element's sites, in the structure's order.", "A non-collinear magnetic order, of which none was calculated, may be lower.", "r²SCAN can give a metal moments that are too large, or that the real one lacks, and can choose the wrong order.", "r²SCAN puts the magnetic metals Cr, Fe and Co too low in energy beside many of their compounds, so this crystal's energy above the hull may be too high."], "structure": {"cell": {"a": 3.926, "c": 4.015}, "sites": [["Cr", "1a", 0, 0, 0], ["Cr", "2g", 0, 0.5, 0.473], ["Pt", "1b", 0.5, 0.5, 0], ["N", "1d", 0, 0, 0.5]], "relaxed_in": "r²SCAN", "before_relaxation": {"source": "a calculated one from the Materials Project", "space_group": "Pm-3m", "cell": {"a": 3.913}, "sites": [["Cr", "3c", 0, 0.5, 0.5], ["Pt", "1a", 0, 0, 0], ["N", "1b", 0.5, 0.5, 0.5]]}}, "values": {"formation_energy_eV_per_atom": -0.517, "energy_above_hull_meV_per_atom": 18, "cohesive_energy_eV_per_atom": 4.7, "band_gap_eV": 0.0, "states_at_fermi_level_per_eV_per_atom": 0.74, "unenhanced_sommerfeld_coefficient_mJ_per_K2_per_mol_of_atoms": 1.74, "density_g_per_cm3": 9.8, "volume_Å3_per_atom": 12.38, "magnetic_order": "antiferromagnetic", "kind_of_order_is_decided_in_this_method": true, "net_moment_μB_per_formula_unit": 0.0, "formation_energy_with_spin_orbit_eV_per_atom": -0.512, "band_gap_with_spin_orbit_eV": 0.0, "states_at_fermi_level_with_spin_orbit_per_eV_per_atom": 0.75, "dimensions_of_bonding": 3, "is_polar": false, "nearest_neighbours_Å": {"Cr–N": 1.97, "Cr–Pt": 2.73}, "neighbours": {"Cr1": "2 N at 2.01 Å (180° apart), 8 Cr (4 at 2.73 and 4 at 2.89 Å) and 4 Pt at 2.78 Å", "Cr2": "2 N at 1.97 Å (174° apart), 8 Cr (2 at 2.73, 4 at 2.78 and 2 at 2.89 Å) and 4 Pt (2 at 2.73 and 2 at 2.89 Å)", "Pt": "12 Cr (4 at 2.73, 4 at 2.78 and 4 at 2.89 Å) [cuboctahedron]", "N": "6 Cr (4 at 1.97 and 2 at 2.01 Å) [NCr₆ octahedron, angles 87 to 93°]"}, "shortest_distances_of_other_pairs_Å": {"Pt–Pt": 3.93}, "lowest_mixture_of_other_formulas": [{"formula": "CrN", "space_group": "Fm-3m", "share_of_atoms": 0.4, "formation_energy_eV_per_atom": -0.862, "structure_is_from": "the Materials Project"}, {"formula": "CrPt", "space_group": "P4/mmm", "share_of_atoms": 0.4, "formation_energy_eV_per_atom": -0.477, "structure_is_from": "the Materials Project"}, {"formula": "Cr", "share_of_atoms": 0.2}], "energy_above_that_mixture_meV_per_atom": 18}, "notes_on_the_results": {"notes": ["The crystal's relaxation began in space group Pm-3m with 5 atoms in the primitive cell, and didn't keep that symmetry.", "The formation energy is relative to antiferromagnetic bcc Cr, fcc Pt and N₂ molecules.", "No other structure of this formula was found to lie lower."]}, "run_times": {"relaxation_and_ground_state": ["r²SCAN single point, 20 runs: from 4 s (5 atoms, 686 k-points, light settings) to 28 s (10 atoms, 726 k-points, spin-polarised) on 4 vCPUs (AMD EPYC), summing to 4.0 min.", "r²SCAN relaxation, 2 runs (5 atoms, 686 k-points, spin-polarised): 13 s (6 steps) and 20 s (12 steps) on 4 vCPUs (AMD EPYC).", "r²SCAN relaxation, 3 runs (10 atoms, spin-polarised): from 8 s (7×7×7 k-mesh, 5 steps) to 13 s (294 k-points, 7 steps) on 16 vCPUs (AMD EPYC), summing to 34 s.", "r²SCAN single point with band energies (10 atoms, 726 k-points, bands at 178 k-points, spin-polarised): 23 s on 16 vCPUs (AMD EPYC).", "r²SCAN single point with density of states (10 atoms, 144 k-points, 1,152-point k-mesh for the density of states, spin-polarised): 12 s on 16 vCPUs (AMD EPYC).", "r²SCAN+SOC single point with density of states (10 atoms, 144 k-points, 1,152-point k-mesh for the density of states): 66 s on 16 vCPUs (AMD EPYC).", "Together these used 54 vCPU-minutes."]}}